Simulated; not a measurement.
{"material": "amorphous HfSiO₄ on monolayer MoS₂", "family": "amorphous insulators on monolayer channels", "design": {"channel": "MoS2", "host": "Hf", "guest": "Si", "share": 0.5, "nitrogen": 0}, "what": "one periodic stack of amorphous HfSiO₄ and monolayer MoS₂, with two interfaces", "formula": "Hf20Mo12H8O84S24Si20", "method": "A stack is periodic, with one perfect trigonal prismatic sheet of 12 formula units between the two faces of a film of the insulator. The film was melted and quenched alone by the learned potential PET-MAD, with every mass set to 25 u, and four hydrogens on each face, which extra anions balance (two H₂O in an oxide). Restraints kept it within 21 Å, the anions apart, and each hydrogen on an anion near its face. That potential, with D3's dispersion, laid the sheet on the film and set the stack's height. Then r²SCAN+rVV10 relaxed its atoms for up to about eight steps at Γ, and r²SCAN at one other k-point lined up the sheet and the film's middle by the potentials at their atoms. The insulator's edges are medians over 6 cells of the glass alone, which PET-MAD quenched and r²SCAN relaxed. They are from PBE0 with 1/ε∞ of exact exchange, in one snapshot of PET-MAD's zero-point and 300 K vibrations. The sheet is cut from the 2H crystal, as r²SCAN+rVV10 relaxes that. Its edges are the free sheet's in HSE06, each moved as spin–orbit coupling moves r²SCAN's. The code is our DFT code, but for the crystal, the spin–orbit shifts and the glass's ε∞, which are VASP's.", "check_against_measurements": {"summary": "This method failed its check, against 20 barriers for holes by photoemission on MoS₂ and WS₂ of one or more layers. A change of insulator was 1.31 eV off (root mean square), where 0.5 was allowed and predicting no change gives 1.28. The values were 1.0 eV off, and the worst, one each of TiO₂ and ZnO, 2.5 eV. Three changes of channel on silica were 0.95 eV off, against 0.57. Six conduction edges by internal photoemission were from 0.4 eV too low to 1.4 eV too high. These figures are from before hydrogen was tethered to the anions in the melt. The channel's gap, which the barrier for electrons subtracts, is unchecked, as are the density, the permittivity and the bonds.", "properties": {}}, "caveats": ["The barriers rest on the dipoles of the film's faces, which the potential and the assumed amount of hydrogen set, and the standard errors leave that out. The potential feels no long-range field, and nothing keeps a film unpolarised. So a stack's barriers are for the film's middle, between faces whose own can differ by 2 eV. An insulator that is grown on a sheet may meet it quite differently, and its screening of the sheet's gap isn't included.", "A stack has a gap if r²SCAN gives it over 0.3 eV at its one k-point. The others are averaged in, and the mean is unsound if they are the majority.", "By our own rule, a cell is partly crystallised if its cations' strongest Bragg peak is over half a perfect crystal's. Glassy ones have 0.15 to 0.4 of it, and some lie between.", "The hybrid's gaps of these glasses can miss those of real films by about 2 eV either way. Silica's is 9.9 eV against a measured 8.9 (Afanas'ev and Stesmans, 2000).", "The quick quench leaves defects in some films, such as molecules of water, or silicon with under four anions."], "against_photoemission": "This very pair wasn't compared. In the check's SiO₂ on monolayer MoS₂, the insulator's conduction edge over the channel's valence edge is 1.41 eV above one group's measured value. In the check's SiO₂ on multilayer MoS₂, the insulator's conduction edge over the channel's valence edge is 0.97 eV above one group's measured value. In the check's Hf₀.₆₄Al₀.₃₆O₁.₈₂ on multilayer MoS₂, the barrier for holes is 0.34 eV below one group's measured value. In the check's HfO₂ on multilayer MoS₂, the barrier for holes is 0.19 eV above the median of 2 series of measurements (whose values span 0.2 eV). This design may miss by another amount.", "this_stack": {"electron_barrier_ev": 2.877, "hole_barrier_ev": 2.595, "r2scan_gap_at_one_k_point_ev": 2.132}, "mean_of_all_stacks": {"electron_barrier_ev": 2.387, "hole_barrier_ev": 3.086, "percent_with_a_gap": 100.0}, "partly_crystallised": false, "strongest_bragg_peak_of_the_cations": 0.183, "closest_pair_across_without_hydrogen": {"atoms": "S–O", "angstrom": 3.07}, "hydrogens_on_no_anion": 0, "oxygens_with_two_or_more_hydrogens": 0, "silicons_with_under_four_anions": 0, "quench_ps": 13.8, "structure_from_learned_potential": {"lattice_angstrom": [[11.0, 0.0, 0.0], [-5.5, 9.526, 0.0], [0.0, 0.0, 27.702]], "sites_fractional": [["Mo", 0.1556, 0.6567, 0.052], ["S", 0.8226, 0.3239, 0.9965], ["S", 0.8238, 0.3248, 0.1087], ["Mo", 0.3222, 0.9894, 0.0529], ["S", 0.9888, 0.6573, 0.9965], ["S", 0.9899, 0.6564, 0.1086], ["Mo", 0.1561, 0.157, 0.0532], ["S", 0.8229, 0.8235, 0.9969], ["S", 0.8222, 0.8233, 0.1092], ["Mo", 0.3232, 0.4901, 0.0524], ["S", 0.9895, 0.1554, 0.997], ["S", 0.9891, 0.1587, 0.1088], ["Mo", 0.4887, 0.8228, 0.0526], ["S", 0.1571, 0.4907, 0.9962], ["S", 0.1566, 0.4911, 0.1082], ["Mo", 0.4897, 0.325, 0.0529], ["S", 0.1548, 0.9896, 0.9973], ["S", 0.1558, 0.9899, 0.1092], ["Mo", 0.6564, 0.6569, 0.0529], ["S", 0.3226, 0.3229, 0.9968], ["S", 0.3232, 0.3248, 0.1089], ["Mo", 0.8228, 0.9898, 0.0531], ["S", 0.4902, 0.6568, 0.9965], ["S", 0.4892, 0.6567, 0.1087], ["Mo", 0.657, 0.1574, 0.053], ["S", 0.3228, 0.8241, 0.9962], ["S", 0.3211, 0.8212, 0.1083], ["Mo", 0.8229, 0.4908, 0.0526], ["S", 0.4905, 0.158, 0.9976], ["S", 0.4899, 0.1579, 0.1087], ["Mo", 0.9886, 0.8227, 0.0531], ["S", 0.6562, 0.4908, 0.9968], ["S", 0.6568, 0.4911, 0.1089], ["Mo", 0.9899, 0.324, 0.0522], ["S", 0.6565, 0.9906, 0.9968], ["S", 0.6554, 0.9901, 0.109], ["O", 0.0896, 0.1449, 0.603], ["O", 0.2274, 0.937, 0.6897], ["O", 0.7851, 0.1227, 0.824], ["O", 0.1729, 0.2966, 0.3011], ["O", 0.1469, 0.0319, 0.3037], ["O", 0.5446, 0.4448, 0.4881], ["O", 0.8456, 0.9092, 0.592], ["Hf", 0.203, 0.5271, 0.7587], ["Hf", 0.9857, 0.1929, 0.8362], ["O", 0.3674, 0.514, 0.7273], ["O", 0.9474, 0.8923, 0.5109], ["O", 0.7521, 0.9192, 0.4029], ["O", 0.2433, 0.2498, 0.6806], ["O", 0.2537, 0.9111, 0.3625], ["Si", 0.3798, 0.0375, 0.5023], ["O", 0.518, 0.8729, 0.6621], ["Hf", 0.4233, 0.4262, 0.6688], ["Hf", 0.8647, 0.9959, 0.7179], ["O", 0.0153, 0.9813, 0.4056], ["O", 0.0984, 0.351, 0.7943], ["O", 0.8766, 0.3478, 0.3831], ["Si", 0.1263, 0.2565, 0.6476], ["O", 0.359, 0.2113, 0.3577], ["O", 0.2723, 0.2501, 0.4489], ["Si", 0.0381, 0.5813, 0.4961], ["O", 0.7786, 0.6507, 0.4171], ["O", 0.391, 0.8996, 0.5098], ["O", 0.5595, 0.4209, 0.7157], ["O", 0.9347, 0.3919, 0.6193], ["Hf", 0.6321, 0.6907, 0.4081], ["Si", 0.8406, 0.3375, 0.5689], ["Hf", 0.6432, 0.1266, 0.7838], ["O", 0.3873, 0.8841, 0.8501], ["Si", 0.8286, 0.1248, 0.5005], ["Hf", 0.3588, 0.4006, 0.3356], ["Hf", 0.8578, 0.5347, 0.3856], ["O", 0.1928, 0.6908, 0.79], ["O", 0.2546, 0.5125, 0.3532], ["O", 0.7424, 0.7046, 0.2505], ["Si", 0.5227, 0.2317, 0.5925], ["O", 0.9443, 0.7646, 0.8536], ["Si", 0.0052, 0.9779, 0.6117], ["Hf", 0.4205, 0.9844, 0.6858], ["O", 0.4114, 0.5472, 0.546], ["O", 0.6985, 0.6864, 0.5332], ["O", 0.7549, 0.1018, 0.723], ["Si", 0.0616, 0.8262, 0.6907], ["Si", 0.7885, 0.8545, 0.5374], ["O", 0.9859, 0.9256, 0.6686], ["O", 0.0403, 0.4624, 0.7099], ["O", 0.5096, 0.4872, 0.2889], ["O", 0.0692, 0.069, 0.86], ["O", 0.3982, 0.0617, 0.2893], ["O", 0.4556, 0.7931, 0.3726], ["O", 0.751, 0.9538, 0.5056], ["O", 0.6567, 0.0994, 0.3703], ["Hf", 0.3869, 0.7143, 0.5214], ["Si", 0.3721, 0.0269, 0.8486], ["O", 0.2497, 0.9928, 0.8098], ["O", 0.7547, 0.1733, 0.4598], ["O", 0.5207, 0.6787, 0.4709], ["O", 0.1927, 0.5996, 0.4975], ["O", 0.7466, 0.3277, 0.7551], ["O", 0.8624, 0.9911, 0.3225], ["O", 0.7663, 0.5607, 0.3252], ["Si", 0.4252, 0.944, 0.2633], ["O", 0.4875, 0.1016, 0.6292], ["Hf", 0.6303, 0.9232, 0.3403], ["O", 0.6975, 0.8173, 0.7275], ["Si", 0.0699, 0.8615, 0.5318], ["O", 0.1933, 0.421, 0.6354], ["Hf", 0.0995, 0.0902, 0.4641], ["O", 0.4246, 0.1487, 0.5459], ["Hf", 0.0468, 0.3733, 0.3439], ["O", 0.4655, 0.9138, 0.7579], ["O", 0.997, 0.8066, 0.7441], ["O", 0.4184, 0.959, 0.205], ["O", 0.6712, 0.3399, 0.411], ["Hf", 0.8625, 0.2982, 0.6896], ["O", 0.2825, 0.6831, 0.6977], ["O", 0.6845, 0.3143, 0.573], ["Si", 0.6702, 0.615, 0.2994], ["O", 0.3071, 0.7875, 0.2828], ["O", 0.4436, 0.122, 0.4534], ["O", 0.6434, 0.7231, 0.3342], ["Hf", 0.0458, 0.91, 0.8069], ["O", 0.9862, 0.5893, 0.4433], ["Si", 0.626, 0.3219, 0.7161], ["O", 0.0503, 0.5742, 0.3467], ["Si", 0.7299, 0.2265, 0.4079], ["O", 0.5606, 0.8188, 0.5695], ["O", 0.7116, 0.3327, 0.6678], ["O", 0.0471, 0.7094, 0.5294], ["O", 0.8235, 0.1869, 0.5531], ["Hf", 0.0313, 0.1072, 0.2787], ["Hf", 0.2579, 0.7315, 0.3493], ["Hf", 0.4929, 0.7282, 0.7202], ["O", 0.0373, 0.6921, 0.6596], ["O", 0.5241, 0.1498, 0.8322], ["O", 0.577, 0.9628, 0.2766], ["Si", 0.9094, 0.023, 0.3802], ["O", 0.509, 0.1565, 0.7275], ["O", 0.092, 0.9113, 0.5873], ["O", 0.9375, 0.2574, 0.2835], ["O", 0.3178, 0.0566, 0.8994], ["Si", 0.2877, 0.0519, 0.3312], ["O", 0.9937, 0.1939, 0.3826], ["O", 0.0149, 0.2886, 0.8969], ["O", 0.4806, 0.3408, 0.6156], ["O", 0.413, 0.6852, 0.7922], ["Si", 0.5403, 0.5741, 0.5125], ["Hf", 0.4707, 0.3099, 0.4332], ["Hf", 0.1393, 0.5807, 0.6462], ["O", 0.9716, 0.1853, 0.6747], ["O", 0.4897, 0.4829, 0.3929], ["O", 0.3114, 0.6978, 0.5991], ["O", 0.1999, 0.9802, 0.4984], ["Si", 0.3569, 0.7961, 0.8007], ["O", 0.9889, 0.1719, 0.487], ["O", 0.9265, 0.4441, 0.5258], ["O", 0.9646, 0.0339, 0.7785], ["Si", 0.4765, 0.7564, 0.6181], ["O", 0.4981, 0.6408, 0.6495], ["O", 0.0136, 0.0685, 0.2106], ["H", 0.8381, 0.2227, 0.2807], ["H", 0.3494, 0.982, 0.1942], ["H", 0.8001, 0.6785, 0.2325], ["H", 0.0419, 0.0245, 0.1869], ["H", 0.1317, 0.0888, 0.887], ["H", 0.3853, 0.0966, 0.9253], ["H", 0.9349, 0.7645, 0.888], ["H", 0.0428, 0.3675, 0.9177]]}, "structure_after_r2scan": {"lattice_angstrom": [[11.0, 0.0, 0.0], [-5.5, 9.526, 0.0], [0.0, 0.0, 27.702]], "sites_fractional": [["Mo", 0.099, 0.6443, 0.0552], ["S", 0.7652, 0.3101, 0.9994], ["S", 0.7669, 0.3111, 0.1124], ["Mo", 0.2656, 0.9764, 0.0558], ["S", 0.9312, 0.6435, 0.9991], ["S", 0.9324, 0.6439, 0.1118], ["Mo", 0.0988, 0.1444, 0.0557], ["S", 0.7652, 0.8104, 0.9992], ["S", 0.766, 0.8109, 0.1123], ["Mo", 0.2659, 0.4774, 0.0557], ["S", 0.9318, 0.143, 0.9993], ["S", 0.9317, 0.1446, 0.1119], ["Mo", 0.4322, 0.8108, 0.0559], ["S", 0.0994, 0.4774, 0.9992], ["S", 0.0989, 0.4777, 0.1117], ["Mo", 0.4323, 0.312, 0.0563], ["S", 0.0991, 0.9774, 0.9993], ["S", 0.0987, 0.9765, 0.1115], ["Mo", 0.5992, 0.6442, 0.0559], ["S", 0.2659, 0.3107, 0.9994], ["S", 0.2648, 0.311, 0.1124], ["Mo", 0.7657, 0.9771, 0.0557], ["S", 0.4328, 0.6444, 0.9995], ["S", 0.4322, 0.6441, 0.1123], ["Mo", 0.6005, 0.1439, 0.0564], ["S", 0.2663, 0.8112, 0.999], ["S", 0.2643, 0.8089, 0.1119], ["Mo", 0.7652, 0.4769, 0.0558], ["S", 0.4344, 0.1454, 0.001], ["S", 0.4324, 0.1443, 0.1122], ["Mo", 0.9316, 0.8102, 0.0555], ["S", 0.5986, 0.4774, 0.9996], ["S", 0.5994, 0.478, 0.1125], ["Mo", 0.9322, 0.3104, 0.0554], ["S", 0.599, 0.9775, 0.9995], ["S", 0.5998, 0.9765, 0.1124], ["O", 0.1044, 0.1489, 0.6014], ["O", 0.2424, 0.9398, 0.6888], ["O", 0.8018, 0.1283, 0.8242], ["O", 0.1915, 0.3128, 0.2988], ["O", 0.1615, 0.0447, 0.3034], ["O", 0.5616, 0.4479, 0.4876], ["O", 0.8624, 0.9127, 0.5903], ["Hf", 0.2186, 0.5269, 0.7581], ["Hf", 0.0015, 0.1921, 0.8355], ["O", 0.3822, 0.5147, 0.7263], ["O", 0.964, 0.8951, 0.5091], ["O", 0.7697, 0.9241, 0.402], ["O", 0.2592, 0.2499, 0.6791], ["O", 0.2659, 0.9198, 0.3621], ["Si", 0.3966, 0.0406, 0.5004], ["O", 0.5319, 0.875, 0.662], ["Hf", 0.4377, 0.4284, 0.6671], ["Hf", 0.8798, 0.9977, 0.7167], ["O", 0.0333, 0.9867, 0.4035], ["O", 0.1126, 0.3499, 0.7934], ["O", 0.8969, 0.354, 0.3837], ["Si", 0.1421, 0.2586, 0.6467], ["O", 0.3737, 0.2195, 0.3573], ["O", 0.2894, 0.2539, 0.4486], ["Si", 0.0547, 0.5847, 0.4955], ["O", 0.7977, 0.656, 0.4176], ["O", 0.407, 0.9018, 0.5073], ["O", 0.5735, 0.4225, 0.7141], ["O", 0.9498, 0.3928, 0.6185], ["Hf", 0.6521, 0.696, 0.4079], ["Si", 0.8566, 0.3397, 0.568], ["Hf", 0.6599, 0.1307, 0.7836], ["O", 0.4, 0.8815, 0.85], ["Si", 0.8446, 0.1277, 0.4991], ["Hf", 0.3744, 0.409, 0.3355], ["Hf", 0.8745, 0.539, 0.3851], ["O", 0.2079, 0.6895, 0.7895], ["O", 0.2706, 0.5193, 0.3554], ["O", 0.7569, 0.7014, 0.2487], ["Si", 0.5375, 0.2328, 0.5915], ["O", 0.9533, 0.7594, 0.8499], ["Si", 0.0219, 0.9819, 0.6101], ["Hf", 0.4356, 0.9875, 0.6854], ["O", 0.4282, 0.5504, 0.5457], ["O", 0.715, 0.6904, 0.5324], ["O", 0.7704, 0.1038, 0.7228], ["Si", 0.0765, 0.8294, 0.6893], ["Si", 0.806, 0.8583, 0.5358], ["O", 0.0019, 0.9288, 0.667], ["O", 0.0563, 0.4631, 0.7092], ["O", 0.5236, 0.4939, 0.2883], ["O", 0.0825, 0.066, 0.8589], ["O", 0.4118, 0.0691, 0.289], ["O", 0.4692, 0.8022, 0.371], ["O", 0.766, 0.9564, 0.5044], ["O", 0.6762, 0.1061, 0.3688], ["Hf", 0.4033, 0.7173, 0.5205], ["Si", 0.3829, 0.0233, 0.8478], ["O", 0.2604, 0.9869, 0.8086], ["O", 0.7701, 0.1773, 0.4591], ["O", 0.5373, 0.6815, 0.4703], ["O", 0.2086, 0.6011, 0.4972], ["O", 0.762, 0.3316, 0.755], ["O", 0.876, 0.9932, 0.3206], ["O", 0.7805, 0.5651, 0.3253], ["Si", 0.4356, 0.949, 0.2631], ["O", 0.5007, 0.1032, 0.6286], ["Hf", 0.6455, 0.928, 0.3391], ["O", 0.7134, 0.819, 0.7256], ["Si", 0.0875, 0.8657, 0.5302], ["O", 0.2109, 0.4236, 0.6351], ["Hf", 0.1162, 0.0928, 0.4625], ["O", 0.4402, 0.149, 0.5448], ["Hf", 0.0649, 0.3833, 0.3429], ["O", 0.4813, 0.9154, 0.7579], ["O", 0.011, 0.8089, 0.7424], ["O", 0.4219, 0.9621, 0.2051], ["O", 0.6885, 0.3448, 0.4097], ["Hf", 0.878, 0.3003, 0.6892], ["O", 0.2974, 0.684, 0.6971], ["O", 0.6998, 0.3146, 0.5723], ["Si", 0.6849, 0.6192, 0.2989], ["O", 0.3171, 0.793, 0.2827], ["O", 0.4613, 0.1269, 0.4518], ["O", 0.6589, 0.7276, 0.3341], ["Hf", 0.0571, 0.9092, 0.806], ["O", 0.0056, 0.595, 0.4423], ["Si", 0.6415, 0.3246, 0.7156], ["O", 0.0645, 0.5807, 0.3452], ["Si", 0.7479, 0.2318, 0.407], ["O", 0.5747, 0.8239, 0.5691], ["O", 0.7262, 0.3334, 0.6672], ["O", 0.0649, 0.7137, 0.5287], ["O", 0.8415, 0.1901, 0.5518], ["Hf", 0.0462, 0.1217, 0.2785], ["Hf", 0.2715, 0.7411, 0.3495], ["Hf", 0.5081, 0.7297, 0.7197], ["O", 0.053, 0.6955, 0.658], ["O", 0.5353, 0.1465, 0.8318], ["O", 0.587, 0.966, 0.2763], ["Si", 0.9257, 0.0267, 0.378], ["O", 0.5255, 0.1589, 0.7273], ["O", 0.1104, 0.9176, 0.5855], ["O", 0.9512, 0.2647, 0.2832], ["O", 0.3243, 0.0508, 0.8981], ["Si", 0.3007, 0.0607, 0.3306], ["O", 0.0121, 0.1978, 0.3786], ["O", 0.0376, 0.2869, 0.8967], ["O", 0.4955, 0.3426, 0.6141], ["O", 0.4292, 0.6862, 0.7913], ["Si", 0.5566, 0.5769, 0.5121], ["Hf", 0.4873, 0.3153, 0.4322], ["Hf", 0.1548, 0.5834, 0.6458], ["O", 0.9882, 0.1879, 0.6742], ["O", 0.507, 0.4889, 0.3924], ["O", 0.3257, 0.7002, 0.5987], ["O", 0.2169, 0.9833, 0.4964], ["Si", 0.3719, 0.7961, 0.8001], ["O", 0.0038, 0.1731, 0.4844], ["O", 0.9411, 0.4481, 0.525], ["O", 0.9768, 0.0339, 0.7777], ["Si", 0.491, 0.7596, 0.6177], ["O", 0.5129, 0.6437, 0.6486], ["O", 0.0295, 0.0831, 0.2107], ["H", 0.8517, 0.2302, 0.2803], ["H", 0.4033, 0.0352, 0.1955], ["H", 0.8451, 0.7079, 0.2411], ["H", 0.0562, 0.0398, 0.1859], ["H", 0.1435, 0.0815, 0.8861], ["H", 0.3885, 0.0954, 0.9246], ["H", 0.9264, 0.7232, 0.8819], ["H", 0.0661, 0.3693, 0.9157]]}, "definitions": "The barrier for holes is the channel's valence edge less the insulator's, and that for electrons is the insulator's conduction edge less the channel's. By our own rule, the glass's valence edge passes over one filled level for every 20 anions, which in oxides usually puts it 0.2 to 0.7 eV under the highest, and with nitrogen can put it further. Its conduction edge passes over up to as many empty levels that are spread over fewer than ten atoms.", "run_times": ["r²SCAN and HSE06 on the channel in our DFT code, 2 runs (3 to 12 atoms): 8 to 30 s each on 16 vCPUs (AMD EPYC, Intel Xeon).", "melt, quench and vibrations of the glass with PET-MAD, 6 runs (108 atoms): 848 to 2,033 s each on 4 vCPUs (AMD EPYC, Intel Xeon).", "r²SCAN relaxation of the glass in our DFT code, 6 runs (108 atoms): 125 to 521 s each on 16 vCPUs (AMD EPYC, Intel Xeon).", "levels of the glass in our DFT code, once with HSE06 and twice with dielectric-dependent PBE0, 6 runs (108 atoms): 339 to 556 s each on 16 vCPUs (AMD EPYC).", "melt and quench of the film with PET-MAD, 16 runs (132 atoms): 2,265 to 6,632 s each on 4 vCPUs (AMD EPYC).", "relaxation of the sheet on the film with PET-MAD and D3, 16 runs (168 atoms): 445 to 713 s each on 4 vCPUs (AMD EPYC).", "r²SCAN+rVV10 relaxation of the stack in our DFT code, 16 runs (168 atoms): 83 to 135 s each on 16 vCPUs (AMD EPYC, Intel Xeon)."]}